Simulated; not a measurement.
{"formula": "La3ZrAl8", "space_group": "R3m", "property": "optical response and colour of a metal", "method": {"name": "r²SCAN", "program": "dft", "known_error": "In our tests on 21 metals, its reflectance near 633 nm missed the measured one by 4 percentage points in the median, but by 19 to 28 in copper, TiN and AuAl₂, and in an earlier test by 38 in VN."}, "notes": ["The spectrum is that of independent particles, without local fields or spin–orbit coupling. The free electrons' damping isn't calculated, but taken as 0.1 eV. The transitions between bands are smeared by 0.1 eV, and their lifetimes, which would smooth peaks and dips, are left out.", "A reflectance is a flat surface's at normal incidence, and the colour is that of its mirror reflection in daylight. They and ε are means over polarisations. The film is free-standing and has that mean ε, and the sunlight is AM1.5G. The sphere is far smaller than the wavelength, and a value for a range is a mean over photon energy.", "r²SCAN misplaces the f levels of La, so the transitions from or to them are unreliable.", "The lowest plasmon is taken as the first energy at which ε₁ rises through zero with an ε₂ under 2, or under 5 if that zero is sharp. The strongest peak of energy loss can lie far higher. Over 8 eV ε₁ often grazes zero, so the plasmon can be many eV wide, and another zero could have counted. Its energy hasn't been tested against measurement."], "structure": {"cell": {"a": 5.638, "c": 27.735}, "sites": [["La", "3a", 0, 0, 0], ["La", "3a", 0, 0, 0.1248], ["La", "3a", 0, 0, 0.4982], ["Zr", "3a", 0, 0, 0.6245], ["Al", "3a", 0, 0, 0.3113], ["Al", "3a", 0, 0, 0.8127], ["Al", "9b", 0.1657, 0.8343, 0.8983], ["Al", "9b", 0.168, 0.832, 0.3917]], "relaxed_in": "r²SCAN", "starting_structure": "a guess, made by putting other elements into a known structure and scaling its cell"}, "values": {"unscreened_plasma_energy_of_free_electrons_eV": 2.34, "least_unscreened_plasma_energy_over_polarisations_eV": 2.14, "polarisation_of_plasmon_and_onset": "across c", "lowest_plasmon_eV": 13.63, "interband_onset_eV": null, "reflectance_percent": {"450 nm": 60, "550 nm": 61, "633 nm": 59, "650 nm": 59}, "permittivity_at_633_nm": {"ε1": 0.89, "ε2": 28}, "interband_ε2": {"0.5 eV": 72, "0.75 eV": 62, "1 eV": 46, "1.25 eV": 39, "1.5 eV": 37, "2 eV": 28, "3 eV": 18, "5 eV": 9.0}, "colour_CIELAB": {"L*": 82, "a*": -1, "b*": 0, "C*": 1}, "sunlight_absorbed_by_an_opaque_piece_percent": 38, "daylight_through_a_10_nm_film_percent": 15, "width_of_hyperbolic_range_eV": 0.0, "absorption_of_a_small_sphere_in_water_um2_per_um3": {"400 to 700 nm": 11, "700 to 1350 nm": 3.7}, "mean_interband_ε2_from_800_to_2500_nm": 49}, "ground_state": {"method": "r²SCAN", "program": "dft", "energy_above_hull_meV_per_atom": 67, "magnetic_order": "none"}, "notes_on_the_results": {"notes": ["The free electrons' plasma energy is 2.34 eV (2.4 across c and 2.1 along c). The plasmon is given for light polarised across c, where the crystal conducts best. That polarisation's ε₁ first rises through zero at 0.29 eV, but with an ε₂ of 131 that is too damped to count as a plasmon. The lowest zero that is sharp, or has little loss, is the plasmon at 13.63 eV.", "For light polarised across c, the ε₂ of the transitions between bands is already over 1 at 0.3 eV, the lowest energy that is looked at, so no onset is given. A clear window, in which it stays under 1 just above the plasmon, is looked for only where the plasmon lies under 5 eV.", "The absorption of a small sphere of it in water has no strong, clear peak between 0.5 and 5 eV, but rises to 56 μm² per μm³ by 5 eV. The sphere's plasmon needs ε₁ near −3.5 and a small ε₂.", "From 1.77 eV to 1.89 eV, ε₁ is negative for one polarisation and positive for another. But to count as hyperbolic it has to be larger in size than ε₂ in both, and no such range is 0.05 eV wide. Within that stretch it comes nearest at 1.85 eV, where ε is 0.90 + 29i across c and −0.85 + 28i along c."]}, "run_times": {"this_property": ["r²SCAN single point with independent-particle optics (12 atoms, 256 k-points, 150 bands, k·p interpolation between the k-points): 1.9 min on 4 vCPUs (AMD EPYC)."]}}